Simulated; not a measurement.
{"formula": "Tl2WCl8", "space_group": "C2/m", "property": "electric field gradients and quadrupole couplings", "method": {"name": "r²SCAN+rVV10", "program": "dft", "known_error": "In our tests on 74 crystals, 83 quadrupole couplings of various elements lay typically 10% from the measured ones, and within 25% four times in five, though small ones can be far off."}, "notes": ["The gradients are for atoms at rest. Vzz is the tensor's principal value of largest size. A coupling is the size of eQVzz/h, for the isotope's tabulated quadrupole moment Q (Stone, IAEA, INDC(NDS)-0833, 2021). A site's number counts its element's sites in the structure's order.", "Spin–orbit coupling is left out, which can move the gradients at and beside Tl and W. In our tests it moved some heavy elements' by next to nothing, and Bi's in Bi₂Se₃ by over half.", "We haven't compared a gradient at Tl and W with measurement, so the known error doesn't cover it.", "The remaining notes are on the crystal's structure and ground state.", "The ground state's two gaps alone don't show whether spin–orbit coupling has inverted the bands."], "caution": "The crystal's structure or ground state is in some doubt; see the notes after the results.", "values": {"sites": {"Tl": {"Vzz_1e21_V_per_m2": 22.6, "asymmetry": 0.26}, "W": {"Vzz_1e21_V_per_m2": 10.3, "asymmetry": 0.77}, "Cl1": {"Vzz_1e21_V_per_m2": 8.4, "asymmetry": 0.16, "Vzz_axis": "towards a neighbouring W", "isotope": "35Cl", "quadrupole_coupling_size_MHz": 16.6, "highest_NQR_line_MHz": 8.33}, "Cl2": {"Vzz_1e21_V_per_m2": -4.61, "asymmetry": 0.19, "Vzz_axis": "along b", "isotope": "35Cl", "quadrupole_coupling_size_MHz": 9.11, "highest_NQR_line_MHz": 4.58}, "Cl3": {"Vzz_1e21_V_per_m2": 10.6, "asymmetry": 0.17, "Vzz_axis": "towards a neighbouring W", "isotope": "35Cl", "quadrupole_coupling_size_MHz": 21.0, "highest_NQR_line_MHz": 10.5}}}, "structure": {"cell": {"a": 11.86, "b": 9.603, "c": 6.004, "beta": 99.8}, "sites": [["Tl", "4i", 0.3672, 0, 0.2028], ["W", "2a", 0, 0, 0], ["Cl", "4i", 0.1114, 0, 0.3506], ["Cl", "4i", 0.3917, 0, 0.7139], ["Cl", "8j", 0.1176, 0.1674, 0.8868]], "relaxed_in": "r²SCAN+rVV10", "starting_structure": "a calculated one from the Alexandria database"}, "ground_state": {"method": "r²SCAN+rVV10", "program": "dft", "energy_above_hull_meV_per_atom": 93, "magnetic_order": "none"}, "notes_on_the_results": {"notes": ["By Löwdin's projections, Cl1's p orbital along the axis of Vzz holds 1.65 electrons, and the two across it 1.78 each on average; Cl2's p orbital along the axis of Vzz holds 1.92 electrons, and the two across it 1.78 each on average; Cl3's p orbital along the axis of Vzz holds 1.64 electrons, and the two across it 1.80 each on average. These counts move charge from anions to cations, so they compare only between sites with like neighbours, and to about 0.03 electron. In our tests an imbalance of under 0.2 electron followed the gradient poorly.", "The remaining notes are on the crystal's structure and ground state.", "In r²SCAN+rVV10, a gap as narrow as this crystal's is often half the real one, or less."]}, "run_times": {"this_property": ["r²SCAN+rVV10 single point with electric field gradients, 2 runs (11 atoms): 21 s (288 k-points) and 32 s (700 k-points) on 16 vCPUs (Intel Xeon).", "r²SCAN+rVV10 single point (11 atoms, 288 k-points): 19 s on 16 vCPUs (Intel Xeon).", "Together these used 19 vCPU-minutes."]}}